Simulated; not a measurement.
{"formula": "Mg3Pt2Zn", "space_group": "Cmmm", "property": "electric field gradients and quadrupole couplings", "method": {"name": "r²SCAN", "program": "dft", "known_error": "These runs use's own PAW data, which differ from the ground state's."}, "notes": ["The gradients are for atoms at rest. Vzz is the tensor's principal value of largest size. A coupling is the size of eQVzz/h, for the isotope's tabulated quadrupole moment Q (Stone, IAEA, INDC(NDS)-0833, 2021). A site's number counts its element's sites in the structure's order.", "Spin–orbit coupling is left out, which can move the gradients at and beside Pt. In our tests it moved some heavy elements' by next to nothing, and Bi's in Bi₂Se₃ by over half.", "We haven't compared a gradient at Pt with measurement, so the known error doesn't cover it."], "caution": "Some of these results are doubtful; see the notes after them.", "structure": {"cell": {"a": 4.304, "b": 12.999, "c": 3.424}, "sites": [["Mg", "2a", 0, 0, 0], ["Mg", "4i", 0, 0.3266, 0], ["Pt", "4j", 0, 0.1603, 0.5], ["Zn", "2c", 0.5, 0, 0.5]], "relaxed_in": "r²SCAN", "starting_structure": "a calculated one from the Alexandria database"}, "values": {"sites": {"Mg1": {"Vzz_1e21_V_per_m2": 1.42, "asymmetry": 0.8, "isotope": "25Mg", "quadrupole_coupling_size_MHz": 6.82, "highest_NQR_line_MHz": 1.87}, "Mg2": {"Vzz_1e21_V_per_m2": 0.64, "asymmetry": 0.65, "isotope": "25Mg", "quadrupole_coupling_size_MHz": 3.1, "highest_NQR_line_MHz": 0.868}, "Pt": {"Vzz_1e21_V_per_m2": -1.66, "asymmetry": 0.37, "Vzz_axis": "along b"}, "Zn": {"Vzz_1e21_V_per_m2": 2.07, "asymmetry": 0.18, "isotope": "67Zn", "quadrupole_coupling_size_MHz": 6.12, "highest_NQR_line_MHz": 1.82}}}, "ground_state": {"method": "r²SCAN", "program": "dft", "energy_above_hull_meV_per_atom": 70, "magnetic_order": "none"}, "notes_on_the_results": {"notes": ["At Pt, a coarser mesh of k-points changes the gradient by 7%.", "By Löwdin's projections in the DFT code, Pt's d orbitals hold 9.48 electrons, and dxy + dx²−y² − (dxz + dyz)/2 − dz² is +0.02, with z along the axis of Vzz. These counts move charge from anions to cations, so they compare only between sites with like neighbours, and to about 0.03 electron. A positive imbalance makes Vzz more positive, but uneven p orbitals, which aren't counted, often outweigh it.", "The gradient at Pt is what is left of large parts that cancel.", "At Mg1, Mg2 and Zn, a coarser mesh of k-points may change the gradient by up to a quarter, or by 0.04 × 10²¹ V/m² where it is small.", "The remaining notes are on the crystal's structure and ground state.", "Another structure of this formula, one from Alexandria in space group Pnma, lies 38 meV per atom below the crystal."]}, "run_times": {"this_property": ["r²SCAN single point with electric field gradients (6 atoms, 4,200 k-points): 1.7 min on 4 vCPUs (Intel Xeon).", "r²SCAN single point with electric field gradients on a coarser k-mesh as a check (6 atoms, 1,950 k-points): 49 s on 4 vCPUs (Intel Xeon).", "r²SCAN single point (6 atoms, 972 k-points): 19 s on 4 vCPUs (Intel Xeon).", "Together these used 11 vCPU-minutes."]}}